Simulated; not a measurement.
{"formula": "MgNi7", "space_group": "Fm-3m", "property": "magnetic moments under pressure", "method": {"name": "r²SCAN, from cells of slightly less and more volume with the shape and atoms relaxed, at 0 K", "program": "dft", "known_error": "In our tests of r²SCAN on three strongly magnetic metals, the net moment's fall with pressure was within 12% of the measured one in two of them, but three times too small in YFe₂, and in 29 crystals whose d ln m/d ln V was 1 or more, another meta-GGA found no magnetic order in half, and typically differed by a factor of two in the rest."}, "notes": ["The remaining notes are on the crystal's structure and ground state.", "r²SCAN can give a metal moments that are too large, or that the real one lacks, and can choose the wrong order."], "values": {"log_moment_slope_with_log_volume": 1.16, "hydrostatic_bulk_modulus_GPa": 181}, "structure": {"cell": {"a": 7.069}, "sites": [["Mg", "4a", 0, 0, 0], ["Ni", "4b", 0.5, 0.5, 0.5], ["Ni", "24d", 0, 0.25, 0.25]], "relaxed_in": "r²SCAN", "starting_structure": "a calculated one from the Alexandria database"}, "ground_state": {"method": "r²SCAN", "program": "dft", "energy_above_hull_meV_per_atom": 65, "magnetic_order": "ferromagnetic"}, "notes_on_the_results": {"notes": ["With 2% less and more volume (steps of 0.02 in ln V), and the shape and atoms relaxed, in the same magnetic order, the pressure changes by +3.79 and −3.43 GPa, which is a bulk modulus of 181 GPa.", "The integral of the spin density's size, which is 0.67 μB per atom, changes by −2.23% when squeezed and by +2.42% when stretched, so d ln m/d ln V is 1.16. The net moment changes by −0.087 and +0.098 μB per formula unit."]}, "run_times": {"this_property": ["r²SCAN relaxation in a fixed cell, 3 runs (8 atoms, 1,024 k-points, spin-polarised, 1 step): 4 to 15 s each on 16 vCPUs, summing to 24 s."]}}